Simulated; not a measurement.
{"formula": "Y3Co2", "space_group": "Pnnm", "property": "surface energy and work function", "of": {"face": "(0 1 0)", "termination": "Y, with Co at 1.97 Å, Y at 2.98 Å, Y at 3.18 Å and Co at 4.20 Å beneath it as cut"}, "method": {"name": "r²SCAN on a slab", "program": "dft", "known_error": "In our r²SCAN tests on four faces of Fe and Ni, work functions were 0.25 to 1.0 eV too low, and Fe's mean surface energy matched measurement; other magnets' are untested."}, "notes": ["The slab was started in the crystal's magnetic order, and no other was tried at the face.", "The surface stress is rough: in our test on one face of a metal, it went from 0.8 to 1.9 N/m with the mesh and the thickness.", "The moments are sizes, for each element's outermost atoms, however deep those lie. Each is within a sphere whose radius is about 0.4 of its atom's shortest bond, so a change in that bond at the face changes the value by that alone.", "The cut isn't flat, but goes round some atoms.", "The cut breaks 41.7 Y–Y (3.50 to 3.74 Å) and 10.4 Y–Co (3.09 to 3.18 Å) bonds per nm², for the two new faces together.", "The slab is bare and stoichiometric. A learned potential (PET-OMat) chose its cut and starting positions, from which r²SCAN relaxed it, with its middle held. A reconstruction may have been missed, and no other thickness was tried.", "The remaining notes are on the crystal's structure and ground state.", "r²SCAN puts the magnetic metals Cr, Fe and Co too low in energy beside many of their compounds, so one that has been made can seem unstable, most of all where that element is among its competing phases.", "r²SCAN can give a metal moments that are too large, or that the real one lacks, and can choose the wrong order."], "caution": "The crystal's structure or ground state is in some doubt; see the notes after the results.", "values": {"surface_energy_J_per_m2": 1.42, "work_function_eV": 2.45, "tensile_surface_stress_averaged_over_directions_N_per_m": 2.0, "outer_atoms_move_out_from_slab_middle_A": {"Y": -0.2}, "moment_within_spheres_of_topmost_atoms_μB": {"Co": 1.19}, "their_moment_within_spheres_in_the_crystal_μB": {"Co": 1.31}}, "structure": {"cell": {"a": 9.495, "b": 12.102, "c": 4.039}, "sites": [["Y", "4g", 0.0685, 0.1387, 0], ["Y", "4g", 0.1302, 0.6149, 0], ["Y", "4g", 0.3088, 0.8777, 0], ["Co", "4g", 0.3483, 0.2779, 0], ["Co", "4g", 0.3911, 0.4619, 0]], "relaxed_in": "r²SCAN", "starting_structure": "a measured one from the Crystallography Open Database", "slab": {"atoms": 40, "thickness_A": 12.1, "surface_cell": {"a": 8.08, "b": 9.49, "gamma": 90.0}}}, "ground_state": {"method": "r²SCAN", "program": "dft", "energy_above_hull_meV_per_atom": 51, "magnetic_order": "ferrimagnetic", "kind_of_order_is_decided_in_this_method": false}, "notes_on_the_results": {"notes": ["Another cut of this face gives 1.23 J/m².", "The remaining notes are on the crystal's structure and ground state.", "The magnetic order is undecided, since the lowest states are too close to rank with confidence.", "In its magnetic order, a distortion shifts atoms by up to 0.04 Å, which is averaged out in the structure that is given."]}, "run_times": {"this_property": ["The learned potential PET-OMat, first guess at the structure, which DFT may not use (40 atoms): 12 s on 4 vCPUs (AMD EPYC).", "The learned potential PET-OMat, screening and relaxations of candidate slabs, 4 runs: from 10 s (at most 104 atoms) to 2.3 min (at most 96 atoms, 4 faces) on 16 vCPUs, summing to 4.9 min.", "r²SCAN relaxation in a fixed cell, 3 runs (spin-polarised, cell with vacuum): from 5.0 min (40 atoms, 20 k-points, 10 steps) to 12 min (80 atoms, 15 k-points, 8 steps) on 16 vCPUs (AMD EPYC), summing to 23 min.", "r²SCAN relaxation in a fixed cell (80 atoms, 15 k-points, spin-polarised, cell with vacuum, 8 steps): 53 min on 32 vCPUs (Intel Xeon).", "r²SCAN single point, 6 runs (spin-polarised): from 3.6 min (40 atoms, 245 k-points) to 16 min (80 atoms, 28 k-points, cell with vacuum) on 16 vCPUs, summing to 62 min.", "r²SCAN single point (80 atoms, 35 k-points, spin-polarised, cell with vacuum): 17 min on 32 vCPUs (Intel Xeon).", "Together these used 61 vCPU-hours.", "These runs were for 4 cuts of its faces together."]}}